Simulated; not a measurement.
{"title": "A matched pair for the selective deposition of Mo: MoO₂Cl₂, with SiMe₃(NMe₂) as the inhibitor, on oxidised Mo and on HfO₂", "precursor": "MoO₂Cl₂ [dichlorodioxomolybdenum]", "inhibitor": "SiMe₃(NMe₂) [(dimethylamino)trimethylsilane]", "co-reactant": "H₂ [hydrogen]", "series": ["Selective deposition: MoO₂Cl₂ [dichlorodioxomolybdenum], after SiMe₃(NMe₂) [(dimethylamino)trimethylsilane], on two surfaces. The first is each member in turn, and the second is amorphous HfO₂ with 6.7 OH per nm²", "Selective deposition: MoO₂Cl₂ [dichlorodioxomolybdenum], after each inhibitor, on two surfaces. The first is amorphous MoO₃ with 4.1 OH per nm² (a model of molybdenum's native oxide), and the second is amorphous HfO₂ with 6.7 OH per nm²"], "method": "Plane-wave PAW DFT, on periodic slabs. Learned potentials quenched any glass and proposed the poses and paths, and r²SCAN+rVV10 refined the lowest, so it gives the structures, bond lengths and charges. The other functionals' energies are single points on those structures, with hybrids only where the slab has a gap. A lower pose or path may exist, and only a few sorts of first reaction were searched. On a layer those were up to three sorts at what is left of the surface, and one attack on the inhibitor.", "known_errors": "Such calculations failed our test of whether they predict a measured selectivity. A kinetic rule, which we fixed beforehand, turned their energies into a call of growth on one surface, on the other, or with no selectivity. It was right for 22 of 50 published cases (44%), where always saying “no selectivity” is right for 25. Of the 25 selective cases it got 6 and had 3 backwards, and it called 9 of the other 25 selective. Where all the functionals agreed it was right for 19 of 38. On 24 further cases it got 11, as does that same guess. This tests the slabs, the energies and that rule together, and says nothing of any one energy's accuracy. The simpler comparisons of rates that are given here weren't tested themselves, and neither they nor the methods' agreement should be read as a forecast of whether or where a film grows. Each surface is one small, ideal patch, which is taken to stay as it is. A rate is that of the most reactive site that was found, however scarce, so a face with few such sites can seem as reactive as one with many. Steps, grain boundaries, dirt, later reactions, the precursor's decomposition in the gas and the growth of nuclei are left out, so a ratio of first steps' rates isn't a film's selectivity. This method's transition states missed our check against measurements: r²SCAN+rVV10 put 18 of 19, mostly of small molecules on silicon and metals, lower against the gas than experiments do, and was off by 0.38 eV on average (76% of their mean size, or 3.7 decades in a rate at 250 °C), and rev-vdW-DF2 by 0.30 eV (59%). A second check judged r²SCAN+rVV10's mean errors by pass marks that we fixed beforehand. Its measurements are mostly of small molecules, and its desorptions mostly of weakly bound ones, near 200 K. The 55 free-energy barriers to desorption from metals were 22% off, mostly too high, which passes, but is no better than guessing one value for all (rev-vdW-DF2 was 30% off, mostly too low, and misses). Without Au and Ag r²SCAN+rVV10's error is 32%, which would miss. The 31 on bare oxides and graphite were 18% off, which passes (rev-vdW-DF2 was 29% off, and misses). The 20 prefactors of desorption were 1.5 decades off, mostly too high, which only just passes, but is no better than guessing one value for all. The 16 free-energy barriers to a first reaction on metals were 26% off, mostly too low, which misses (rev-vdW-DF2 was 26% off, mostly too low, and misses). The 14 free-energy barriers to a layer's decomposition on metals were 51% off, mostly too high, which misses, and is no better than guessing one value for all (rev-vdW-DF2 was 50% off, and misses). The worst was four times too high, in a perfect layer that left its fragments no free site, and 3 more layers gave no value. The 10 chances that a precursor reacts at a collision were 4.2 decades off, too high in 8, which misses, and is no better than guessing one value for all (rev-vdW-DF2 was 4.0 decades off, too high in 8, and misses). About half of those references are our estimates from the dose that saturates a face, whereas the calculation is for its best site. The 12 chances that H₂ or CH₄ reacts at a collision with a metal were 1.6 decades off, too high in 12, which passes (rev-vdW-DF2 was 1.0 decades off, too high in 10, and passes). The 43 full layers' densities were 27% off, which misses. On metals the outcome was right for 42 of 43 molecules that react on heating, and 18 of 27 that leave whole, which misses. Another 5 of its slowest cases hadn't ended. No rate was checked for a precursor of Mo, Ru or Hf, on a native oxide, or for any precursor on a layer.", "definitions": "Energies are electronic ones, in eV, with no zero-point term. A binding energy, a top and a reaction energy count from the surface and the molecule apart, and are negative where they lie lower. A reaction's top is its highest saddle, or what stands in for one, and its products may lie higher still. Its barrier is that top above the whole molecule's bound state, as it's given. No barrier was searched between that state and the gas or a path's start, so the desorption barrier is taken as the binding's size. A reaction's values are those of the site where its path was followed, and its product may lie lower at another. A table of the fastest reaction's rates takes each method's own fastest at each temperature. But on a layer each reaction's way in from the gas was followed too, and gives the top where it's the harder step. A layer's loss counts from the intact layer, with any co-reactant apart. It's that of one of the better-held molecules, so a weaker one may go sooner, and the last ones later. A method that has no value for it is given r²SCAN+rVV10's in the fates. Those and the uptakes are a freshly dosed layer's, before any co-reactant. A star marks what is bound to the surface, and ·H a molecule or ligand that has taken up a hydrogen.", "rates": {"about": "Rates are by transition-state theory, from each named method's energies on r²SCAN+rVV10's structures, with a value for each temperature. The spread is the range of the methods' logarithms. rev-vdW-DF2 and optB88-vdW are close kin, so their agreement shows little. Gases are ideal, with their translation, rigid rotation, symmetry number and spin. Calculated vibrations are r²SCAN+rVV10's harmonic ones, of the whole molecule and of the surface's light atoms that it engages. A small imaginary one counts as real, and any under 50 cm⁻¹ is raised to that. Vibrations from the clean face are r²SCAN+rVV10's harmonic ones for the same sort of state without the inhibitor, so they leave out any entropy that crowding takes. Estimated vibrations come from a rule of ours, which turns a gas's rigid motions into soft vibrations and is fitted to calculated ones, so their prefactors are only typical ones. On 919 calculated states, most of them outside that fit, it misses the free energy's thermal part by 12% on average (about 13-fold in a rate at 280 °C), and by far more with bulky ligands, so it's shifted to match a like calculated state where there is one. Every site is taken to cover 0.2 nm², to match the calculated one, to ignore its neighbours and to trap each molecule that strikes it while it's empty. Desorption follows from that by detailed balance. “At once” marks a constant over kT/h, about 10¹³ s⁻¹, where this theory fails and no spread is given. A reaction's rate is how fast an unreacted site is converted for good, if that were its only reaction. A product can fall back until its by-product leaves, or until a further step uses it up, which is assumed to take a second. Only the time that a site spends unreacted is counted, so a rate can exceed that step's. A layer's group that leaves as a molecule counts as lost only once it's in the gas. The rate includes the wait for a molecule, so it can't exceed the collisions, and methods that all reach that limit may still differ on the barrier. Tunnelling, other conformers and a weakly bound molecule's free gliding are left out, so the spread isn't the whole error. These are single steps on an ideal face, and not rates of growth.", "celsius": [250, 400, 550], "pressures_Pa": {"precursor": 10, "inhibitor": 100, "co-reactant": 100}}, "surfaces": {"oxidised Mo": {"is": "amorphous MoO₃ with 4.1 OH per nm² (a model of molybdenum's native oxide)", "note": "This is one patch of 1.5 nm² of one glass, whose sites differ from each other and from other patches'. It has a hollow about 5 Å deep. All of its Mo is Mo(VI), where a real native oxide has lower oxides and the metal beneath it, which can take or give electrons.", "slab's_band_edges_from_the_vacuum_eV": {"r²SCAN+rVV10": {"highest_filled": -8.36, "lowest_empty": -6.07}, "HSE06-D3(BJ)": {"highest_filled": -9.15, "lowest_empty": -5.84}}}, "HfO₂": {"is": "amorphous HfO₂ with 6.7 OH per nm²", "note": "This is one patch of 1.2 nm² of one glass, whose sites differ from each other and from other patches'.", "slab's_band_edges_from_the_vacuum_eV": {"r²SCAN+rVV10": {"highest_filled": -5.69, "lowest_empty": -1.4}, "HSE06-D3(BJ)": {"highest_filled": -6.39, "lowest_empty": -1.07}}}}, "precursor_on_the_clean_surfaces": {"oxidised Mo": {"cell": "1.46 nm², 105 atoms before the gas, 1×1 k-points and 540 eV", "doubts": ["Some of these results are doubtful; see the notes after them."], "whole_molecule": {"held_by": "1 bond between its Mo and the face's O and 2 hydrogen bonds between its O and the face's H", "shortest_distances_Å": {"its Mo to the face's O": 2.22, "its O to the face's H": 1.77}, "its_most_stretched_bond": "Mo–O, by 4%", "bader_charge_of_the_bound_molecule_e": -0.01, "binding_energy_eV": {"r²SCAN+rVV10": -0.94, "rev-vdW-DF2": -0.75, "optB88-vdW": -0.94, "HSE06-D3(BJ)": -0.81, "ωB97M-V": -0.69, "spread": "0.25 eV (27%)"}, "vibrations": "calculated", "desorption": {"log10_prefactor_per_second_at_400_C": 17.4, "log10_rate_constant_per_second": {"r²SCAN+rVV10": [9.6, 11.3, 12.4], "rev-vdW-DF2": [11.4, 12.7, "at once"], "optB88-vdW": [9.5, 11.3, 12.4], "HSE06-D3(BJ)": [10.8, 12.3, 13.2], "ωB97M-V": [12.0, "at once", "at once"], "spread": [null, null]}}}, "fastest_reaction_by_r²SCAN+rVV10_at_400_C": {"equation": "O–H* + MoO₂Cl₂ → O–MoO₂Cl* + HCl", "doubts": ["Some of these results are doubtful; see the notes after them."], "sort": "exchange of its Cl with the face's O–H", "lengths_at_its_top_Å": {"O–H, parting": 1.4, "H–Cl, forming": 1.43, "Mo–O, forming": 1.93}, "reaction_energy_with_the_by_product_in_the_gas_eV": {"r²SCAN+rVV10": 0.02, "rev-vdW-DF2": 0.11, "optB88-vdW": -0.05, "HSE06-D3(BJ)": -0.19, "ωB97M-V": -0.05, "spread": "0.30 eV"}, "vibrations": "calculated and estimated", "log10_prefactor_per_second_at_400_C": 13.3, "notes_on_the_results": {"doubts": ["A constrained structure stands in for its transition state, so its rate is rough."]}}, "other_reactions": [{"equation": "MoO₂Cl₂ → MoO₂Cl* + Cl*", "doubts": ["Its top is the highest structure on the lowest way through all that DFT's search calculated, and may be no true saddle."], "r²SCAN+rVV10": {"reaction_energy_eV": -0.61}, "notes_on_the_results": {"doubts": ["At 400 °C its product mostly falls back."]}}, {"equation": "O–H* + MoO₂Cl₂ → O–MoOCl₂(OH)*", "no_result": "DFT followed it, but its top, its product or its rate was unsound, so its values are left out. As calculated it wasn't clearly faster than those that are given, though it might be."}], "notes_on_the_results": {"doubts": ["D3's coefficients for Mo switch near these structures, by a step of about 0.18 eV for each such atom, so HSE06-D3(BJ)'s values are less sure."]}}, "HfO₂": {"cell": "1.19 nm², 105 atoms before the gas, 1×1 k-points and 540 eV", "doubts": ["Some of these results are doubtful; see the notes after them."], "whole_molecule": {"held_by": "2 bonds between its Mo and the face's O, 1 bond between its O and the face's Hf, 1 hydrogen bond between its Cl and the face's H and 1 hydrogen bond between its O and the face's H", "shortest_distances_Å": {"its Mo to the face's O": 2.07, "its O to the face's Hf": 2.21, "its Cl to the face's H": 2.14}, "its_most_stretched_bond": "Mo–Cl, by 9%", "bader_charge_of_the_bound_molecule_e": -0.22, "binding_energy_eV": {"r²SCAN+rVV10": -1.92, "optB88-vdW": -1.7, "HSE06-D3(BJ)": -1.88, "ωB97M-V": -1.86}, "vibrations": "calculated", "desorption": {"log10_prefactor_per_second_at_400_C": 18.1, "log10_rate_constant_per_second": {"r²SCAN+rVV10": [0.8, 4.7, 7.1], "rev-vdW-DF2": [4.8, 7.8, 9.7], "optB88-vdW": [3.0, 6.4, 8.5], "HSE06-D3(BJ)": [1.3, 5.0, 7.4], "ωB97M-V": [1.4, 7.5]}}}, "fastest_reaction_by_r²SCAN+rVV10_at_400_C": {"equation": "O–H* + MoO₂Cl₂ → O–MoO₂Cl* + HCl", "doubts": ["Some of these results are doubtful; see the notes after them."], "sort": "exchange of its Cl with the face's O–H", "lengths_at_its_top_Å": {"O–H, parting": 1.37, "H–Cl, forming": 1.44, "Mo–O, forming": 1.89}, "reaction_energy_with_the_by_product_in_the_gas_eV": {"r²SCAN+rVV10": -1.02, "rev-vdW-DF2": -0.77, "optB88-vdW": -0.89, "HSE06-D3(BJ)": -1.1, "ωB97M-V": -1.01, "spread": "0.33 eV (32%)"}, "the_same_with_the_product_settled_to_a_lower_form_which_the_rates_do_not_use_eV": {"r²SCAN+rVV10": -1.22, "rev-vdW-DF2": -0.93, "optB88-vdW": -1.05, "HSE06-D3(BJ)": -1.31, "ωB97M-V": -1.21, "spread": "0.38 eV (31%)"}, "desorption_barrier_of_the_by_product_eV": {"r²SCAN+rVV10": 0.36, "rev-vdW-DF2": 0.33, "optB88-vdW": 0.36, "HSE06-D3(BJ)": 0.38, "ωB97M-V": 0.28, "spread": "0.10 eV (28%)"}, "vibrations": "calculated", "log10_prefactor_per_second_at_400_C": 12.4, "notes_on_the_results": {"doubts": ["An approximate top stands in for its transition state, so its rate is rough.", "Its top is a saddle that a separate search of ours found, and wasn't converged again here."]}}, "other_reactions": [{"equation": "MoO₂Cl₂ → MoO₂Cl* + Cl*", "doubts": ["Some of these results are doubtful; see the notes after them."], "r²SCAN+rVV10": {"reaction_energy_eV": -1.87}, "notes_on_the_results": {"doubts": ["At 400 °C its product mostly falls back.", "One of its bonds parts where no saddle was located, so its saddle is that of another stage.", "Its saddle is very loose, or another motion's."]}}, {"equation": "O–H* + MoO₂Cl₂ → O–MoOCl₂(OH)*", "doubts": ["Some of these results are doubtful; see the notes after them."], "r²SCAN+rVV10": {"reaction_energy_eV": -1.96}, "notes_on_the_results": {"doubts": ["At 400 °C its product mostly falls back.", "Its reaction energy is that of a lower form of the product, to which no way was calculated."]}}], "notes_on_the_results": {"doubts": ["D3's coefficients for Mo switch near these structures, by a step of about 0.09 eV for each such atom, so HSE06-D3(BJ)'s values are less sure."]}}}, "inhibitor_on_the_clean_surfaces": {"oxidised Mo": {"cell": "1.46 nm², 105 atoms before the gas, 1×1 k-points and 540 eV", "doubts": ["Some of these results are doubtful; see the notes after them."], "whole_molecule": {"held_by": "its charge, as an ion, with no bond or hydrogen bond, going by distances", "shortest_distances_Å": {"its H to the face's O": 2.26}, "its_most_stretched_bond": "Si–N, by 6%", "bader_charge_of_the_bound_molecule_e": 0.95, "binding_energy_eV": {"r²SCAN+rVV10": -1.09, "rev-vdW-DF2": -0.82, "optB88-vdW": -1.12, "HSE06-D3(BJ)": -1.23, "spread": "0.41 eV (38%)"}, "vibrations": "calculated", "desorption": {"log10_prefactor_per_second_at_400_C": 16.3, "log10_rate_constant_per_second": {"r²SCAN+rVV10": [7.2, 9.3, 10.5], "rev-vdW-DF2": [9.8, 11.3, 12.2], "optB88-vdW": [6.9, 9.0, 10.3], "HSE06-D3(BJ)": [5.8, 8.2, 9.6], "spread": [4.0, 3.1, 2.6]}}}, "fastest_reaction_by_r²SCAN+rVV10_at_400_C": {"equation": "O–H* + SiMe₃(NMe₂) → O–SiMe₃* + HNMe₂", "doubts": ["Some of these results are doubtful; see the notes after them."], "sort": "exchange of its NMe₂ with the face's O–H", "lengths_at_its_top_Å": {"O–H, parting": 2.07, "H–N, forming": 1.02, "Si–O, forming": 1.92}, "vibrations": "calculated and estimated", "log10_prefactor_per_second_at_400_C": 10.2, "notes_on_the_results": {"doubts": ["A constrained structure stands in for its transition state, so its rate is rough."]}}, "other_reactions": [{"equation": "SiMe₃(NMe₂) → SiMe₃* + NMe₂*", "r²SCAN+rVV10": {"reaction_energy_eV": -1.36}, "notes_on_the_results": {"doubts": ["At 400 °C its product mostly falls back."]}}], "notes_on_the_results": {"doubts": ["In r²SCAN+rVV10 both the bound molecule and the face have gained spin, so an electron has probably moved between them, and the binding includes that.", "The bound molecule is an ion, with a Bader charge of +0.9 e and no bond to the face.", "The search for poses also met a reacted state at about -2.8 eV in r²SCAN+rVV10, below the bound molecule and every product on the surface that is given. No path to it is given, so the molecule may be held more firmly than these values and rates suggest.", "D3's coefficients for Mo switch near these structures, by a step of about 0.17 eV for each such atom, so HSE06-D3(BJ)'s values are less sure.", "The program warned of the electronic state or energy of the bound molecule (changed order)."]}}, "HfO₂": {"cell": "1.19 nm², 105 atoms before the gas, 1×1 k-points and 540 eV", "whole_molecule": {"held_by": "1 bond between its N and the face's Hf", "shortest_distances_Å": {"its N to the face's Hf": 2.73}, "its_most_stretched_bond": "Si–N, by 4%", "bader_charge_of_the_bound_molecule_e": 0.02, "binding_energy_eV": {"r²SCAN+rVV10": -1.17, "rev-vdW-DF2": -0.89, "optB88-vdW": -1.18, "HSE06-D3(BJ)": -1.27, "ωB97M-V": -1.31, "spread": "0.42 eV (36%)"}, "vibrations": "calculated", "desorption": {"log10_prefactor_per_second_at_400_C": 19.1, "log10_rate_constant_per_second": {"r²SCAN+rVV10": [9.3, 11.5, 12.9], "rev-vdW-DF2": [12.1, "at once", "at once"], "optB88-vdW": [9.3, 11.5, 12.8], "HSE06-D3(BJ)": [8.4, 10.8, 12.3], "ωB97M-V": [8.0, 10.5, 12.0], "spread": [4.1, null, null]}}}, "fastest_reaction_by_r²SCAN+rVV10_at_400_C": {"equation": "O–H* + SiMe₃(NMe₂) → O–SiMe₃* + HNMe₂", "sort": "exchange of its NMe₂ with the face's O–H", "lengths_at_its_top_Å": {"O–H, parting": 1.67, "H–N, forming": 1.04, "Si–O, forming": 1.85}, "desorption_barrier_of_the_by_product_eV": {"r²SCAN+rVV10": 0.95, "rev-vdW-DF2": 0.84, "optB88-vdW": 1.01, "HSE06-D3(BJ)": 0.97, "ωB97M-V": 0.93, "spread": "0.17 eV (18%)"}, "vibrations": "calculated", "log10_prefactor_per_second_at_400_C": 11.7}, "other_reactions": [{"equation": "SiMe₃(NMe₂) → SiMe₃* + NMe₂*, with further changes of bonds", "doubts": ["Some of these results are doubtful; see the notes after them."], "r²SCAN+rVV10": {"reaction_energy_eV": -1.41}, "notes_on_the_results": {"doubts": ["Bonds other than its own changed too, and the energies include that.", "Its reaction energy is that of a lower form of the product, to which no way was calculated."]}}]}}, "inhibitor_layers": {"oxidised Mo": {"form": "a layer of SiC₃H₉ from SiMe₃(NMe₂), held by Si–O bonds, in place of some of the face's H (SiMe₃(NMe₂) + H* → SiC₃H₉* + C₂H₇N)", "doubts": ["Some of these results are doubtful; see the notes after them."], "molecules_in_the_cell": 4, "molecules_per_nm2": 2.7, "bonds_to_the_face": {"Si–O": {"for_each_molecule": 1.0, "mean_Å": 1.69}}, "share_of_the_face_hidden_from_above": 0.79, "widest_opening_from_above_Å": 2.3, "widest_opening_with_one_missing_Å": 6.2, "face's_protons_left_in_the_cell": {"O–H": 2}, "energy_of_adding_the_first_eV": {"r²SCAN+rVV10": -1.19, "rev-vdW-DF2": -1.15, "optB88-vdW": -1.31, "HSE06-D3(BJ)": -1.13, "ωB97M-V": -1.03, "spread": "0.28 eV (24%)"}, "loss_by_heat": {"equation": "C₃H₉OSi* + H* → C₃H₁₀OSi", "doubts": ["Its top is the highest structure on the lowest way through all that DFT's search calculated, and may be no true saddle.", "Some of these results are doubtful; see the notes after them."], "reaction_energy_with_the_by_product_in_the_gas_eV": {"r²SCAN+rVV10": 1.15, "rev-vdW-DF2": 0.92, "optB88-vdW": 1.21, "HSE06-D3(BJ)": 0.83, "ωB97M-V": 1.19, "spread": "0.38 eV (33%)"}, "vibrations": "calculated and estimated", "log10_rate_per_molecule_per_second": {"r²SCAN+rVV10": [2.6, 5.0, 6.6], "rev-vdW-DF2": [3.5, 7.2], "optB88-vdW": [3.3, 5.6, 7.1], "HSE06-D3(BJ)": [7.4, 8.6], "ωB97M-V": [2.2, 4.7, 6.3]}, "notes_on_the_results": {"doubts": ["An approximate top stands in for its transition state, so its rate is rough.", "D3's coefficients for Mo switch near these structures, by a step of about 0.17 eV for each such atom, so HSE06-D3(BJ)'s values are less sure.", "The step C₃H₉OSi* + H* → C₃H₁₀OSi uses up a cell's 2 remaining acidic H, so by itself it can take at most 2 of its 4 molecules, and only thins the layer.", "The layer is crowded, in that its weakest molecule gains 0.5 eV less than a lone one in r²SCAN+rVV10. Any one molecule's loss can relieve that, so a fast loss may only thin the layer."]}}, "loss_by_H₂": {"equation": "C₃H₉OSi* + H₂ → C₃H₁₀OSi + H*", "doubts": ["Some of these results are doubtful; see the notes after them."], "reaction_energy_with_the_by_product_in_the_gas_eV": {"r²SCAN+rVV10": 1.48, "rev-vdW-DF2": 1.36, "optB88-vdW": 1.63, "ωB97M-V": 1.3}, "vibrations": "calculated", "log10_rate_per_molecule_per_second": {"r²SCAN+rVV10": [-9.5, -6.6, -4.7], "rev-vdW-DF2": [-9.0, -6.2, -4.4], "optB88-vdW": [-9.2, -6.4, -4.5], "HSE06-D3(BJ)": [-6.8, -4.5, -3.0], "spread": [2.7, 2.1, 1.7]}, "notes_on_the_results": {"doubts": ["A stretch of its way has no located saddle, and a higher one may lie there.", "D3's coefficients for Mo switch near these structures, by a step of about 0.17 eV for each such atom, so HSE06-D3(BJ)'s values are less sure.", "The layer is crowded, in that its weakest molecule gains 0.5 eV less than a lone one in r²SCAN+rVV10. Any one molecule's loss can relieve that, so a fast loss may only thin the layer."]}}, "notes_on_the_results": {"doubts": ["D3's coefficients for Mo switch near these structures, by a step of about 0.17 eV for each such atom, so HSE06-D3(BJ)'s values are less sure."]}}, "HfO₂": {"height_Å": 3.5, "bonds_to_the_face": {"Si–O": {"for_each_molecule": 1.0, "mean_Å": 1.66}}, "share_of_the_face_hidden_from_above": 0.76, "widest_opening_from_above_Å": 3.5, "face's_protons_left_in_the_cell": {"O–H": 5}, "energy_of_adding_the_first_eV": {"r²SCAN+rVV10": -1.02, "rev-vdW-DF2": -0.89, "optB88-vdW": -1.01, "HSE06-D3(BJ)": -1.08, "ωB97M-V": -1.03, "spread": "0.19 eV (19%)"}, "loss_by_heat": {"equation": "C₃H₉OSi* + H* → C₃H₁₀OSi", "note": "In r²SCAN+rVV10 its top is crossed far faster than this, and the rate is set by the escape of what leaves.", "reaction_energy_with_the_by_product_adsorbed_eV": {"r²SCAN+rVV10": 0.79, "rev-vdW-DF2": 0.72, "optB88-vdW": 0.72, "HSE06-D3(BJ)": 0.78, "ωB97M-V": 0.82, "spread": "0.10 eV (13%)"}, "reaction_energy_with_the_by_product_in_the_gas_eV": {"r²SCAN+rVV10": 2.28, "rev-vdW-DF2": 2.02, "optB88-vdW": 2.25, "HSE06-D3(BJ)": 2.31, "ωB97M-V": 2.36, "spread": "0.34 eV (15%)"}, "vibrations": "calculated", "log10_rate_per_molecule_per_second": {"r²SCAN+rVV10": [-2.8, 4.7], "rev-vdW-DF2": [-0.3, 3.8, 6.3], "optB88-vdW": [2.0, 4.9], "HSE06-D3(BJ)": [-3.1, 1.6, 4.5], "ωB97M-V": [-3.6, 4.2]}}, "loss_by_H₂": {"equation": "C₃H₉OSi* + H₂ → C₃H₁₀OSi + H*", "reaction_energy_with_the_by_product_in_the_gas_eV": {"r²SCAN+rVV10": 2.01, "rev-vdW-DF2": 1.93, "optB88-vdW": 2.15, "HSE06-D3(BJ)": 1.98, "ωB97M-V": 1.98, "spread": "0.22 eV (11%)"}, "vibrations": "calculated", "log10_rate_per_molecule_per_second": {"r²SCAN+rVV10": [-12.2, -8.9, -6.7], "rev-vdW-DF2": [-12.3, -8.9, -6.8], "optB88-vdW": [-12.9, -9.3, -7.1], "HSE06-D3(BJ)": [-12.2, -8.8, -6.7], "ωB97M-V": [-13.1, -9.6, -7.3], "spread": [0.9, 0.8, 0.6]}}}}, "precursor_on_a_full_layer": {"oxidised Mo": {"note": "These take the layer as given, though r²SCAN+rVV10 doesn't show it to stay at 250 or 400 or 550 °C.", "cell": "1.46 nm², with 153 atoms in the slab and its layer, 1×1 k-points and a cutoff of 540 eV", "doubts": ["Some of these results are doubtful; see the notes after them."], "not_searched": ["The clean face's reaction O–H* + MoO₂Cl₂ → O–MoOCl₂(OH)* wasn't searched here.", "The clean face's reaction MoO₂Cl₂ → MoO₂Cl* + Cl* wasn't searched here."], "whole_molecule": {"held_by": "bonding of its Mo to the face's O and hydrogen bonding of its Cl to the face's H", "shortest_distances_Å": {"its Cl to the face's H": 2.03, "its Mo to the face's O": 2.02}, "height_of_its_Mo_above_the_undisturbed_layer's_highest_heavy_atom_Å": -0.1, "bader_charge_of_the_bound_molecule_e": -0.15, "binding_energy_eV": {"r²SCAN+rVV10": -0.52, "rev-vdW-DF2": -0.28, "optB88-vdW": -0.5, "HSE06-D3(BJ)": -0.45, "ωB97M-V": -0.46, "spread": "0.24 eV (46%)"}, "vibrations": "estimated", "desorption": {"log10_rate_constant_per_second": {"r²SCAN+rVV10": ["at once", "at once", "at once"], "rev-vdW-DF2": ["at once", "at once", "at once"], "optB88-vdW": ["at once", "at once", "at once"], "HSE06-D3(BJ)": ["at once", "at once", "at once"], "ωB97M-V": ["at once", "at once", "at once"]}}}, "notes_on_the_results": {"doubts": ["The search drew one of the face's own O atoms 2.4 Å up, and the energies include that. No barrier to that was calculated.", "D3's coefficients for Mo switch near these structures, by a step of about 0.18 eV for each such atom, so HSE06-D3(BJ)'s values are less sure."]}}, "HfO₂": {"note": "These take the layer as given, though r²SCAN+rVV10 doesn't show it to stay at 400 or 550 °C.", "cell": "1.19 nm², with 141 atoms in the slab and its layer, 1×1 k-points and a cutoff of 540 eV", "not_searched": ["The clean face's reaction O–H* + MoO₂Cl₂ → O–MoOCl₂(OH)* wasn't searched here."], "whole_molecule": {"held_by": "bonding of its Mo to the face's O and hydrogen bonding of its O to the face's H", "shortest_distances_Å": {"its O to the face's H": 1.75, "its Mo to the face's O": 2.07}, "height_of_its_Mo_above_the_undisturbed_layer's_highest_heavy_atom_Å": -3.2, "bader_charge_of_the_bound_molecule_e": -0.25, "binding_energy_eV": {"r²SCAN+rVV10": -1.19, "rev-vdW-DF2": -0.83, "optB88-vdW": -1.09, "HSE06-D3(BJ)": -1.43, "spread": "0.60 eV (50%)"}, "vibrations": "estimated", "desorption": {"log10_prefactor_per_second_at_400_C": 17.8, "log10_rate_constant_per_second": {"r²SCAN+rVV10": [6.8, 9.2, 10.8], "rev-vdW-DF2": [10.3, 12.0, 13.0], "optB88-vdW": [7.7, 10.0, 11.4], "HSE06-D3(BJ)": [4.5, 7.5, 9.4], "spread": [5.8, 4.5, 3.6]}}}, "fastest_reaction_by_r²SCAN+rVV10_at_400_C": {"equation": "O–H* + MoO₂Cl₂ → O–MoO₂Cl* + HCl", "doubts": ["Some of these results are doubtful; see the notes after them."], "sort": "exchange of its Cl with the face's O–H", "lengths_at_its_top_Å": {"O–H, parting": 2.22, "H–Cl, forming": 1.3, "Mo–O, forming": 1.89}, "reaction_energy_with_the_by_product_in_the_gas_eV": {"r²SCAN+rVV10": -0.33, "rev-vdW-DF2": -0.16, "optB88-vdW": -0.36, "HSE06-D3(BJ)": -0.64, "spread": "0.48 eV (145%)"}, "vibrations": "calculated and from the clean face and estimated", "log10_prefactor_per_second_at_400_C": 13.2, "notes_on_the_results": {"doubts": ["Its saddle wasn't followed down to the reactants and the products.", "In the learned potential its products didn't keep the equation's bonds while they lay together on the surface, so only their energy apart is given.", "Other bonds changed too, or an inhibitor was pushed up, and the energies include that."]}}, "other_reactions": [{"equation": "MoO₂Cl₂ → MoO₂Cl* + Cl*", "doubts": ["Some of these results are doubtful; see the notes after them."], "notes_on_the_results": {"doubts": ["At 400 °C its product mostly falls back.", "Other bonds changed too, or an inhibitor was pushed up, and the energies include that."]}}, {"equation": "O–[C₃H₉Si]* + MoO₂Cl₂ → O–MoOCl₂(O[C₃H₉Si])*, where the inhibitor's group is in square brackets", "doubts": ["Some of these results are doubtful; see the notes after them."], "notes_on_the_results": {"doubts": ["At 400 °C its product mostly falls back.", "Its saddle wasn't followed down to the reactants and the products."]}}]}}, "precursor_on_a_layer_with_one_molecule_missing": {"oxidised Mo": {"note": "These take the layer as given, though r²SCAN+rVV10 doesn't show it to stay at 250 or 400 or 550 °C.", "cell": "1.46 nm², with 141 atoms in the slab and its layer, 1×1 k-points and a cutoff of 540 eV", "doubts": ["Some of these results are doubtful; see the notes after them."], "not_searched": ["The clean face's reaction O–H* + MoO₂Cl₂ → O–MoOCl₂(OH)* wasn't searched here.", "The clean face's reaction MoO₂Cl₂ → MoO₂Cl* + Cl* wasn't searched here."], "whole_molecule": {"held_by": "bonding of its Mo to the face's O", "shortest_distances_Å": {"its Mo to the face's O": 2.47}, "height_of_its_Mo_above_the_undisturbed_layer's_highest_heavy_atom_Å": -2.4, "bader_charge_of_the_bound_molecule_e": -0.02, "binding_energy_eV": {"r²SCAN+rVV10": -0.97, "rev-vdW-DF2": -0.75, "optB88-vdW": -1.04, "HSE06-D3(BJ)": -1.0}, "vibrations": "estimated", "desorption": {"log10_prefactor_per_second_at_400_C": 18.1, "log10_rate_constant_per_second": {"r²SCAN+rVV10": [9.1, 11.1, 12.4], "rev-vdW-DF2": [11.2, 12.8, "at once"], "optB88-vdW": [8.4, 10.6, 11.9], "HSE06-D3(BJ)": [8.7, 10.8, 12.1], "ωB97M-V": [9.1, 11.1, 12.4], "spread": [2.8, 2.2, null]}}}, "notes_on_the_results": {"doubts": ["D3's coefficients for Mo switch near these structures, by a step of about 0.18 eV for each such atom, so HSE06-D3(BJ)'s values are less sure."]}}, "HfO₂": {"note": "These take the layer as given, though r²SCAN+rVV10 doesn't show it to stay at 400 or 550 °C.", "cell": "1.19 nm², with 129 atoms in the slab and its layer, 1×1 k-points and a cutoff of 540 eV", "doubts": ["Some of these results are doubtful; see the notes after them."], "not_searched": ["The clean face's reaction O–H* + MoO₂Cl₂ → O–MoOCl₂(OH)* wasn't searched here."], "whole_molecule": {"held_by": "bonding of its Mo to the face's O, bonding of its O to the face's Hf and hydrogen bonding of its Cl to the face's H", "shortest_distances_Å": {"its Mo to the face's O": 2.08, "its O to the face's Hf": 2.37}, "height_of_its_Mo_above_the_undisturbed_layer's_highest_heavy_atom_Å": -3.4, "bader_charge_of_the_bound_molecule_e": -0.22, "binding_energy_eV": {"r²SCAN+rVV10": -1.61, "rev-vdW-DF2": -1.21, "optB88-vdW": -1.47, "HSE06-D3(BJ)": -1.74, "spread": "0.53 eV (33%)"}, "vibrations": "estimated", "desorption": {"log10_prefactor_per_second_at_400_C": 18.7, "log10_rate_constant_per_second": {"r²SCAN+rVV10": [3.4, 6.8, 9.0], "rev-vdW-DF2": [7.2, 9.8, 11.4], "optB88-vdW": [4.7, 7.8, 9.8], "HSE06-D3(BJ)": [2.1, 5.8, 8.1], "spread": [4.0, 3.3]}}}, "fastest_reaction_by_r²SCAN+rVV10_at_400_C": {"equation": "O–H* + MoO₂Cl₂ → O–MoO₂Cl* + HCl", "sort": "exchange of its Cl with the face's O–H", "lengths_at_its_top_Å": {"O–H, parting": 1.11, "H–Cl, forming": 1.7, "Mo–O, forming": 1.92}, "reaction_energy_with_the_by_product_in_the_gas_eV": {"r²SCAN+rVV10": -0.74, "rev-vdW-DF2": -0.57, "optB88-vdW": -0.72, "HSE06-D3(BJ)": -0.94, "spread": "0.37 eV (50%)"}, "desorption_barrier_of_the_by_product_eV": {"r²SCAN+rVV10": 0.41, "rev-vdW-DF2": 0.37, "optB88-vdW": 0.47, "HSE06-D3(BJ)": 0.44, "spread": "0.10 eV (24%)"}, "vibrations": "calculated and from the clean face and estimated", "log10_prefactor_per_second_at_400_C": 13.2}, "other_reactions": [{"equation": "MoO₂Cl₂ → MoO₂Cl* + Cl*", "doubts": ["Some of these results are doubtful; see the notes after them."], "notes_on_the_results": {"doubts": ["Its top is a constrained structure, and no saddle.", "At 400 °C its product mostly falls back.", "No top was located before its product, and none is given. A constrained structure beyond that product stands in for one in its rates, which would be about the same without it.", "Other bonds changed too, or an inhibitor was pushed up, and the energies include that."]}}, {"equation": "O–[C₃H₉Si]* + MoO₂Cl₂ → O–MoOCl₂(O[C₃H₉Si])*, where the inhibitor's group is in square brackets", "r²SCAN+rVV10": {"reaction_energy_eV": -1.46}}], "notes_on_the_results": {"doubts": ["D3's coefficients for Mo switch near these structures, by a step of about 0.12 eV for each such atom, so HSE06-D3(BJ)'s values are less sure."]}}}}